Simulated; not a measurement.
{"formula": "C12H10Br2N2", "space_group": "P2_1/c", "property": "spin–orbit splittings at the band edges", "method": {"name": "r²SCAN with spin–orbit coupling", "program": "dft", "known_error": "In our tests on 11 semiconductors with no atom heavier than tellurium, r²SCAN's split-off energies were typically 5% under the measured ones (in Carrier and Wei, arXiv:cond-mat/0403409), while its gaps are usually too narrow, and its spin splittings have had only one test against measurement (Sakano et al., arXiv:1205.3005)."}, "notes": ["The bands, and so the gap, were made self-consistent with spin–orbit coupling, with no atom moved.", "The crystal has an inversion, which with time reversal keeps every level twofold, so no band's spins are split.", "Coordinates of k are in the reciprocal axes of the conventional cell.", "The remaining notes are on the crystal's structure and ground state.", "In a crystal of molecules, the gap in r²SCAN+rVV10 was typically 35 to 45% narrower than by G₀W₀ in our tests."], "structure": {"cell": {"a": 11.955, "b": 4.304, "c": 10.873, "beta": 93.65}, "sites": [["C", "4e", 0.0527, 0.0183, 0.4684], ["C", "4e", 0.0568, 0.2086, 0.3647], ["C", "4e", 0.1565, 0.2676, 0.8071], ["C", "4e", 0.2376, 0.6176, 0.9588], ["C", "4e", 0.2488, 0.065, 0.3543], ["C", "4e", 0.3328, 0.6937, 0.5121], ["H", "4e", 0.0178, 0.667, 0.6682], ["H", "4e", 0.1625, 0.1206, 0.7266], ["H", "4e", 0.3044, 0.4872, 0.5579], ["H", "4e", 0.3283, 0.075, 0.3119], ["H", "4e", 0.3948, 0.6396, 0.4462], ["N", "4e", 0.1421, 0.6392, 0.0153], ["Br", "4e", 0.4189, 0.5738, 0.1454]], "relaxed_in": "r²SCAN+rVV10", "starting_structure": "a measured one from the Crystallography Open Database"}, "values": {"r²SCAN_gap_without_the_coupling_eV": 3.14, "r²SCAN_gap_with_the_coupling_eV": 3.14, "valence_top_at": "zone-boundary point k = (0.5, 0, 0)", "conduction_bottom_at": "zone-boundary point k = (0.5, 0, 0)", "valence_spin_splitting_meV": 0, "valence_spin_splitting_coefficient_α_eV_Å": 0, "conduction_spin_splitting_meV": 0, "conduction_spin_splitting_coefficient_α_eV_Å": 0}, "ground_state": {"method": "r²SCAN+rVV10", "program": "dft", "energy_above_hull_meV_per_atom": 289, "magnetic_order": "none"}, "notes_on_the_results": {"notes": ["Without the coupling, neither edge is a threefold level that lies clear of the other bands, so no split-off energy is given."]}, "run_times": {"this_property": ["r²SCAN single point, 2 runs (52 atoms): 8 s (20 k-points) and 44 s (84 k-points) on 16 vCPUs.", "r²SCAN single point with band energies, 4 runs (52 atoms, 20 k-points): from 6 s (bands at 10 k-points) to 20 s (bands at 53 k-points) on 16 vCPUs, summing to 47 s.", "r²SCAN+SOC single point with band energies (52 atoms, 20 k-points, with a search for the band edges over many further k-points): 20 s on 16 vCPUs (Intel Xeon).", "Together these used 32 vCPU-minutes."]}}